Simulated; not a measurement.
{"formula": "Ba8AgO2", "space_group": "C2/c", "property": "orbital make-up of the electronic states", "method": {"name": "r²SCAN+rVV10, with Löwdin's projections of the states", "program": "our DFT code", "known_error": "In our tests on 61 crystals, our DFT code and VASP agreed within 0.05 eV on a centre and 1 point on a share nine times in ten, but another choice of orbitals often changes a share by 10 to 60% of itself, and typically moves a centre by 0.1 eV, or by 0.3 for an early metal's d and 0.7 for a metal's p."}, "notes": ["Our DFT code projects the states on free atoms' orbitals, made orthogonal by Löwdin's method, and our own script averages over energy, so counts and shares are approximate.", "A shell's centre is the mean energy of the middle 80% of its filled states, over all its element's atoms, and its marks are the means around their 10% and 90% points. Its count includes its share of the bonds, so a formally empty shell has one too.", "What a shell has below the lowest energy that is counted, as in the 2s bands of N, O and F, is left out, so its count can be short.", "Energies are from the Fermi level, and states are counted down to −12 eV, or −17 for Ba 5p. A shell may have gaps between its marks, so its centre is a mean and needn't be a level. Weight in a distant band can pull a mark far out, and the centre too.", "Densities of states are of both spins, and are converged to about 5%, except beside narrow peaks and in dips. Those at the Fermi level are averaged over about 0.1 eV, so beside a steep edge they take in its tail.", "The rest of the states lies in shells that aren't named, such as most elements' outer s, or in no orbital, as between the atoms. Most metals' empty p shells aren't projected on, so their neighbours' counts and shares take in part of that weight.", "The empty d shell of Ba is projected on for the shares, and not for the counts.", "The d shell of Ba is wide enough to take in part of the neighbours' states, so its weight at the Fermi level can be too high.", "These states are calculated without spin–orbit coupling, which would split Ba 5p.", "The remaining notes are on the crystal's structure and ground state.", "r²SCAN+rVV10 can give a metal moments that are too large, or that the real one lacks, and can choose the wrong order."], "values": {"filled_shells": {"Ba 5p": {"electrons_per_atom": 5.9, "centre_eV": -14.36, "lower_mark_eV": -14.6, "upper_mark_eV": -13.9}, "Ag 4d": {"electrons_per_atom": 9.9, "centre_eV": -5.0, "lower_mark_eV": -5.0, "upper_mark_eV": -5.0}, "O 2p": {"electrons_per_atom": 5.3, "centre_eV": -3.9, "lower_mark_eV": -4.0, "upper_mark_eV": -3.8}}, "states_at_the_fermi_level_per_eV_per_atom": 0.79, "mean_states_per_eV_per_atom_in_ranges_from_the_fermi_level": {"−1.5 to 0 eV": 0.63, "−0.3 to 0 eV": 0.93, "0 to 0.3 eV": 0.7, "0 to 1.5 eV": 1.18}, "shares_at_the_fermi_level_percent": {"Ba 5d": 75, "O 2p": 2, "the rest": 23}, "states_at_the_fermi_level_per_eV_per_atom_of_its_element": {"Ba 5d": 0.82, "Ag 4d": 0.024, "O 2p": 0.069}}, "structure": {"cell": {"a": 21.65, "b": 9.412, "c": 14.663, "beta": 131.44}, "sites": [["Ba", "8f", 0.0583, 0.239, 0.1654], ["Ba", "8f", 0.0944, 0.2564, 0.6992], ["Ba", "8f", 0.1515, 0.4766, 0.5231], ["Ba", "8f", 0.1651, 0.04, 0.5385], ["Ag", "4e", 0, 0.9721, 0.25], ["O", "8f", 0.0928, 0.2543, 0.5254]], "relaxed_in": "r²SCAN+rVV10", "starting_structure": "a calculated one from the Alexandria database"}, "ground_state": {"method": "r²SCAN+rVV10", "program": "our DFT code", "energy_above_hull_meV_per_atom": 27, "magnetic_order": "ferromagnetic", "kind_of_order_is_decided_in_this_method": false}, "notes_on_the_results": {"notes": ["Within 1.5 eV of the Fermi level the density of states, per eV and atom and averaged over about 0.1 eV, is highest (1.58) at +1.15 eV. Within 1.5 eV of the Fermi level it is lowest (0.28) at −1.20 eV."]}, "run_times": {"this_property": ["Our DFT code, r²SCAN+rVV10 single point with density of states, with its SCF unconverged, 2 runs (22 atoms, 5×5×5 k-mesh, 8×8×8 k-mesh for the density of states, spin-polarised): 16 min each on 16 vCPUs (AMD EPYC).", "Our DFT code, r²SCAN+rVV10 single point with density of states, 2 runs (22 atoms, 5×5×5 k-mesh, 8×8×8 k-mesh for the density of states, spin-polarised): 11 to 13 min each on 32 vCPUs.", "Together these used 21 vCPU-hours.", "Of these, the runs added for the analysis of the shells (methods run: r²SCAN+rVV10) used 11 vCPU-hours.", "Of these, the runs added for the analysis of the Fermi level (methods run: r²SCAN+rVV10) used 10 vCPU-hours.", "A calculation may also rest on runs that weren't added for it."]}}